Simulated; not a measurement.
{"formula": "CaVAsO6", "space_group": "P-31c", "property": "relaxed structure and formation energy", "method": {"name": "r²SCAN", "program": "dft", "known_error": "On oxides and halides in our tests, it missed measured formation enthalpies by 0.07 eV per atom and volumes by 1% on average. Its competing phases and elements may have used one too. Put on one zero, their energies agreed within 0.13 meV per atom in nine of ten, but about one magnetic run in fifty ended in another state."}, "notes": ["A learned potential took the relaxation's first steps, and DFT finished it. No distortion of lower symmetry was looked for, except any that an order of spins or orbitals brings, so the crystal may be unstable against one.", "The hull is built from a list of measured and predicted phases of these elements, in the same method. Most of those were relaxed by a learned potential and then loosely by DFT, which in a few left the potential's cell as it was.", "In our tests the cohesive energies of 22 transition metals missed by 0.4 eV per atom on average, and a compound carries its elements' errors in proportion.", "The formation energy is relative to fcc Ca, bcc V, black As (not its usual form) and O₂ molecules.", "Our list of phases has no other structure of this formula, so none was compared.", "The gap in r²SCAN is typically 20 to 30% too narrow, by our tests."], "structure": {"cell": {"a": 4.913, "c": 10.053}, "sites": [["Ca", "2b", 0, 0, 0], ["V", "2c", "1/3", "2/3", 0.25], ["As", "2d", "2/3", "1/3", 0.25], ["O", "12i", 0.0067, 0.383, 0.6476]], "relaxed_in": "r²SCAN", "before_relaxation": {"source": "a calculated one from the Alexandria database", "space_group": "P-31c", "cell": {"a": 4.993, "c": 10.169}, "sites": [["Ca", "2b", 0, 0, 0], ["V", "2c", "1/3", "2/3", 0.25], ["As", "2d", "2/3", "1/3", 0.25], ["O", "12i", 0.0063, 0.3822, 0.647]]}}, "values": {"formation_energy_eV_per_atom": -2.313, "energy_above_hull_meV_per_atom": 62, "cohesive_energy_eV_per_atom": 5.28, "band_gap_eV": 1.97, "gap_is_direct": false, "least_direct_gap_eV": 2.0, "density_g_per_cm3": 4.14, "volume_Å3_per_atom": 11.67, "magnetic_order": "none", "dimensions_of_bonding": 3, "is_polar": false, "nearest_neighbours_Å": {"As–O": 1.83, "V–O": 1.87, "Ca–O": 2.38}, "neighbours": {"Ca": "6 O at 2.38 Å [CaO₆ octahedron, angles 85 to 95°]", "V": "6 O at 1.87 Å [VO₆ octahedron, angles 79 to 97°]", "As": "6 O at 1.83 Å [AsO₆ octahedron, angles 81 to 97°]", "O": "1 As at 1.83 Å, 1 V at 1.87 Å (As–O–V 100°) and 1 Ca at 2.38 Å"}, "shortest_distances_of_other_pairs_Å": {"Ca–V": 3.79}, "lowest_mixture_of_other_formulas": [{"formula": "CaAs2O6", "space_group": "P-31m", "share_of_atoms": 0.5, "formation_energy_eV_per_atom": -1.935, "structure_is_from": "the Materials Project"}, {"formula": "CaV2O6", "space_group": "C2/m", "share_of_atoms": 0.5, "formation_energy_eV_per_atom": -2.817, "structure_is_from": "the Materials Project"}], "energy_above_that_mixture_meV_per_atom": 62}, "notes_on_the_results": {"notes": ["Through its 6 O, Ca shares corners with 6 V and 6 As. Through its 6 O, V shares edges with 3 As, and corners with 6 Ca. Through its 6 O, As shares edges with 3 V, and corners with 6 Ca.", "No moments survive from a start with parallel spins.", "The band gap is indirect, from a point near k = (0.37, 0, 0) to Γ. The least direct gap lies at Γ. Here k is in the reciprocal axes of the conventional cell."]}, "run_times": {"relaxation_and_ground_state": ["The learned potential PET-OMat, first guess at the structure, which DFT may not use (18 atoms): 13 s on 4 vCPUs (Intel Xeon).", "r²SCAN single point, 2 runs (18 atoms): 13 s (48 k-points, spin-polarised) and 16 s (256 k-points) on 4 vCPUs (AMD EPYC).", "r²SCAN relaxation (18 atoms, 48 k-points, 6 steps): 15 s on 4 vCPUs (AMD EPYC).", "r²SCAN single point with band energies, 2 runs (18 atoms, 48 k-points): 12 s (bands at 15 k-points) and 18 s (bands at 54 k-points) on 4 vCPUs (AMD EPYC).", "Together these used 5.8 vCPU-minutes."]}}